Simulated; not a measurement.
{"property": "capture of carriers at a defect's level", "host": "4H-SiC", "formula": "SiC", "space_group": "P6_3mc", "defect": "Re on a site of Si", "symbol": "Re_Si", "level": "(+1/0)", "lies_on": "the quasi-cubic site of Si", "series": ["Capture at the levels of Re_Si in 4H-SiC", "Capture at the (+1/0) level of Re_Si in 4H-SiC, alone and with a neighbouring defect", "Capture at the (+1/0) level of defects on a site of Si in 4H-SiC", "Capture at the (+1/0) level of Re on a group-IV site, in several hosts"], "method": "Every value is calculated by DFT, and not measured, in our plane-wave PAW DFT code. Each is under its method's name: the screened hybrid HSE06; DD-r²SCAN, which is r²SCAN with a share of 1/ε∞ = 0.151 of unscreened exact exchange; the middle-range hybrid HISS; or plain r²SCAN, whose gap is too narrow. The cell has 160 sites, on r²SCAN's lattice, with a shifted 2×2×2 k-mesh and smooth cutoffs centred on 390 eV (HSE06 and HISS) and 420 eV (DD-r²SCAN and r²SCAN). Each charge's start came from a search of many sites, shapes and spins in r²SCAN and HSE06. HSE06 relaxed those starts. To find two states that a downhill path joins, one charge's structure is then given the other charge and relaxed. Each method relaxed both states at those spins, and followed each along the line through the minima, with closed shells kept unpolarised. Lower electronic states were searched for at both minima's structures, and not at the other points. The points take a looser SCF tolerance than the default, which moved a test's energy by under 0.2 meV. Where the carrier leaves its orbital on the defect, the difference of the two curves is extended as a straight line. Levels have Kumagai and Oba's correction (Phys. Rev. B 89, 195205), and count from that method's own band edges. The ions beyond the cell are added, as a second vibration that a point charge displaces, to the relaxation energies, Huang–Rhys factors, light, barriers and cross-sections. Cross-sections follow Alkauskas, Yan and Van de Walle (Phys. Rev. B 90, 075202), on each method's anharmonic curves. All take HSE06's electron–phonon coupling with the bands within 26 meV of the edge, uncorrected for the cell's charge, and a point charge's Sommerfeld factor at HSE06's harmonic mean mass. That analysis is by our own code. There is no spin–orbit coupling, dispersion term, vibrational entropy or narrowing of the gap by vibrations.", "lab_check": {"result": "This kind missed most of the marks that were set before it was compared with measurements. Only its levels passed. The figures are HSE06's, mostly for Si, Ge and GaN, and no gate oxide or silicon nitride was checked.", "levels": "Passed in HSE06 and DD-r²SCAN, and missed in the other two. 55 of 57 were found, and missed by 0.13 eV on average (10% of the gap), and by up to 0.67. DD-r²SCAN's missed by 0.13, HISS's by 0.18 and r²SCAN's by 0.28. Differences within a host missed by 0.14 eV, which is 90% of their mean size, though those over 0.2 eV had the right sign in 93% of pairs. The only three in oxides (Ga₂O₃ and ZnO) were all about 0.4 eV too shallow (34 to 71% of their depth). HSE06's gaps of GaN and AlN are 8% too narrow, and the other hybrids' 5 to 16% too wide. Oxides' gaps may be further off.", "relaxation_energies": "Missed. 20 were too large by 0.17 eV on average (53% of the measured mean), as an offset and not a factor, and the other hybrids' were larger still. In GaN about 0.07 eV of that comes from how the measured ones are defined. Changes within a host were good to 28%, and those over 0.1 eV had the right sign in 96% of pairs. Ten phonon energies were 37% too low, largely as they leave out the ions beyond the cell.", "light": "Missed. All 16 energies were too low, by 0.45 eV on average (17%; DD-r²SCAN's missed by 12% and HISS's by 11%) and by up to 1.3 in ZnO, though changes over 0.2 eV within a host all had the right sign. Ten widths in GaN were within 11% on average, but their order was unreliable.", "cross_sections": "Missed badly. 30 of 44 got a value. The 16 that release under three times their relaxation energy were off by a median factor of 10, and by up to 10⁵. The other 14 were off by a median factor of about 6,000, and by up to 10¹⁰ or more, nearly all too low, as were all 7 at attractive centres.", "barriers": "Missed. The cross-sections' own had a value for only 11, which missed by 0.02 eV on average, or as much as their size. Of the 16 classical barriers on the curves, 8 were under 0.1 eV, and the rest were 0.12 to 2.3 eV. So a high barrier or a small cross-section here doesn't show that the real capture is slow."}, "known_error": "A random sample, of 69 levels of 25 defects, was repeated in HSE06 in a cell about twice as large, at one k-point. In gaps over 2 eV the levels moved by 0.3% of the gap on average, the relaxation energies by 1.5% of their mean and the barriers by 5% of theirs. In narrower gaps those were 1.3%, 7% and 27%, the last mostly in a few cases. Cross-sections typically moved under twofold, but at worst by over 10⁵ (in Ge). By the later, fuller set of those repeats, about one in nine distances between the minima, and one in seven Huang–Rhys factors, moved by 10% or more. Searching 26 crossings in all coordinates changed their barriers by about 20% of their mean, and lowered 5 by over 0.1 eV. In a small cell, VASP's HSE06 repeated 172 sums of the two relaxation energies to 0.3% of their mean in the wider gaps, and to 0.5% in the narrower. In one more it ended in another electronic state, and was 55% higher. A barrier that rests on an extended curve is rough. Searching 47 defects again, with three times the random moves, found a state that was over 0.1 eV lower at 5 of their 154 stable charges (3%), all in oxides.", "definitions": "Q is the mass-weighted distance along the straight line from the higher charge's minimum (x = 0) to the lower's (x = 1). A charge's relaxation energy is its energy at the other's structure above its own minimum. Its phonon energy is from the cell's curvature along Q about that minimum, and its Huang–Rhys factor counts the phonons in its relaxation. A barrier on the curves is the least classical energy at which the two states meet, with the carrier at its band's edge. Tunnelling or a crossing off the line can make a real activation energy far lower, and a repulsive centre's field adds to it. Marcus's is (released − λ)²/4λ, for the mean relaxation energy λ, where the two are within twofold. A capture is inverted if it releases more than the final charge's relaxation energy. Light's energies are vertical ones, between the level and that band's edge. They're given where they lie in the gap and both charges keep the carrier on the defect, and don't show that it glows. A width is at half height, for a Gaussian. It takes one vibration along the line for all those in the cell, and so is narrower than they would give wherever soft and stiff ones both take part. A cross-section is for direct capture by many phonons alone, into one final structure, and is the coefficient over √(3kT/m), with the density-of-states mass. It leaves out capture through excited or hydrogen-like states, other vibrations, Auger capture and light, so a real one can be far larger. The carrier is taken to be in its band, though many oxides trap holes by themselves. A host's atom between the sites, with an empty site beside it, has sometimes just swung aside by about 1 Å, with its bonds whole. A small v is a vacancy.", "band_gap_eV": {"HSE06": 3.14, "DD-r²SCAN": 3.5, "HISS": 3.68, "r²SCAN": 2.61}, "level_above_valence_band_eV": {"HSE06": 1.97, "DD-r²SCAN": 2.18, "HISS": 2.24, "r²SCAN": 1.68}, "distance_between_the_minima_u½Å": {"HSE06": 1.37, "DD-r²SCAN": 1.29, "HISS": 1.19, "r²SCAN": 1.37}, "longest_move_of_an_atom_Å": {"HSE06": 0.09, "DD-r²SCAN": 0.08, "HISS": 0.07, "r²SCAN": 0.09}, "part_of_each_relaxation_energy_from_ions_beyond_the_cell_eV": 0.09, "states": [{"charge": 1, "net_spin_μB": 2, "structure_in_HSE06": "One Re lies on a 4-fold site of Si, with 4 C at 1.97 to 1.99 Å.", "relaxation_energy_eV": {"HSE06": 0.29, "DD-r²SCAN": 0.29, "HISS": 0.31, "r²SCAN": 0.28}, "phonon_energy_meV": {"HSE06": 30, "DD-r²SCAN": 32, "HISS": 36, "r²SCAN": 29}, "Huang_Rhys_factor": {"HSE06": 7.5, "DD-r²SCAN": 7.1, "HISS": 6.8, "r²SCAN": 7.2}}, {"charge": 0, "net_spin_μB": 1, "structure_in_HSE06": "One Re lies on a 4-fold site of Si, with 4 C at 1.97 to 2.06 Å.", "relaxation_energy_eV": {"HSE06": 0.26, "DD-r²SCAN": 0.26, "HISS": 0.28, "r²SCAN": 0.24}, "phonon_energy_meV": {"HSE06": 28, "DD-r²SCAN": 30, "HISS": 34, "r²SCAN": 27}, "Huang_Rhys_factor": {"HSE06": 6.8, "DD-r²SCAN": 6.5, "HISS": 6.4, "r²SCAN": 6.4}}], "electron_capture": {"reaction": "Re_Si(+1) + e⁻ → Re_Si(0)", "centre": "attractive", "energy_released_eV": {"HSE06": 1.17, "DD-r²SCAN": 1.32, "HISS": 1.44, "r²SCAN": 0.92}, "barrier_rests_on_an_extended_curve_in": "HISS", "Marcus's_barrier_eV": {"HSE06": 0.73, "DD-r²SCAN": 0.99, "HISS": 1.11, "r²SCAN": 0.42}, "emitted_light_eV": {"HSE06": 0.91, "DD-r²SCAN": 1.06, "HISS": 1.16, "r²SCAN": 0.68}, "its_width_at_0_K_eV": {"HSE06": 0.29, "DD-r²SCAN": 0.29, "HISS": 0.31, "r²SCAN": 0.28}, "absorbed_light_that_frees_the_carrier_eV": {"HSE06": 1.47, "DD-r²SCAN": 1.62, "HISS": 1.75, "r²SCAN": 1.2}, "doubts_on_the_cross_section": "In HSE06 the capture releases over three times its relaxation energy, where one vibration gives far too little, and other routes usually take over. With the coupling at Re_Si(+1) instead, HSE06 gives 2.6e-20 cm². An attractive centre often captures much faster through its hydrogen-like states.", "direct_multiphonon_cross_section_at_300_K_cm²": {"HSE06": 7.4e-19, "DD-r²SCAN": 4.2e-20, "HISS": 1.4e-20, "r²SCAN": 3.6e-17}, "its_range_among_the_hybrids_in_decades": 1.7, "in_HSE06": {"coupling_eV_per_u½Å": 0.036, "coupling_taken_at": "Re_Si(0)", "Sommerfeld_factor_at_300_K": 9.5, "coefficient_at_300_K_cm³_per_s": 1.5e-11, "cross_section_cm²": {"150 K": 7.8e-19, "450 K": 1.1e-18}, "its_activation_energy_near_300_K_eV": 0.01}}, "hole_capture": {"reaction": "Re_Si(0) + h⁺ → Re_Si(+1)", "centre": "neutral", "energy_released_eV": {"HSE06": 1.97, "DD-r²SCAN": 2.18, "HISS": 2.24, "r²SCAN": 1.68}, "barrier_on_the_curves_eV": {"DD-r²SCAN": "over 2.5", "HISS": "over 2.5"}, "Marcus's_barrier_eV": {"HSE06": "over 2.5", "DD-r²SCAN": "over 2.5", "HISS": "over 2.5", "r²SCAN": 1.95}, "emitted_light_eV": {"HSE06": 1.67, "DD-r²SCAN": 1.88, "HISS": 1.93, "r²SCAN": 1.4}, "its_width_at_0_K_eV": {"HSE06": 0.31, "DD-r²SCAN": 0.31, "HISS": 0.32, "r²SCAN": 0.3}, "absorbed_light_that_frees_the_carrier_eV": {"HSE06": 2.23, "DD-r²SCAN": 2.44, "HISS": 2.52, "r²SCAN": 1.92}, "doubts_on_the_cross_section": "In HSE06 the capture releases over three times its relaxation energy, where one vibration gives far too little, and other routes usually take over.", "direct_multiphonon_cross_section_at_300_K_cm²": {"HSE06": "under 1e-24", "DD-r²SCAN": "under 1e-24", "HISS": "under 1e-24", "r²SCAN": 1.3e-24}, "in_HSE06": {"coupling_eV_per_u½Å": 0.006, "coupling_taken_at": "Re_Si(+1)", "Sommerfeld_factor_at_300_K": 1.0}}, "agreement_between_methods": {"the_level_lies": {"in the gap's upper half": "HSE06, DD-r²SCAN, HISS and r²SCAN"}, "the_lower_barrier_on_the_curves_is": {"the electron's": "HSE06, DD-r²SCAN, HISS and r²SCAN"}, "the_electron's_capture_is": {"inverted": "HSE06, DD-r²SCAN, HISS and r²SCAN"}, "the_hole's_capture_is": {"inverted": "HSE06, DD-r²SCAN, HISS and r²SCAN"}, "range_of_λ_among_the_hybrids_as_percent_of_its_mean": 7}, "atoms_in_HSE06": {"orbital_that_takes_the_carrier": "By Löwdin's projections at x = 0.5 and one k-point, which can make like atoms differ, it has 70% on Re1 (mostly d), and 2% on the half of the atoms that is furthest from the defect.", "bonds_and_near_distances_that_change_most_Å_from_+1_to_0": ["C4–Re1 1.990 → 2.058", "Si2–C2 1.904 → 1.872", "Si1–C1 1.904 → 1.872", "C2–Re1 1.974 → 2.006", "C1–Re1 1.973 → 2.005", "Si3–C2 1.896 → 1.866"], "columns": "atom | place at x = 0, in Å from the defect's middle | move to x = 1, in Å | moments at x = 0 and 1, in μB | Bader charges likewise", "nearest_atoms": ["Re1 | 0.00 0.00 0.00 | 0.04 0.02 -0.08 | 1.38 0.73 | 1.47 1.26", "C1 | 0.00 -1.88 -0.60 | -0.02 -0.03 -0.01 | 0.04 0.02 | -2.35 -2.45", "C2 | -1.63 0.94 -0.60 | -0.04 0.00 -0.01 | 0.04 0.02 | -2.35 -2.46", "C3 | 1.63 0.94 -0.60 | 0.05 0.03 0.00 | 0.04 0.03 | -2.35 -2.44", "C4 | 0.00 0.00 1.99 | 0.01 0.01 -0.01 | 0.05 0.02 | -2.36 -2.46", "Si1 | 0.00 -1.81 -2.51 | -0.01 -0.01 0.02 | 0.03 0.01 | 2.85 2.85", "Si2 | -1.57 0.90 -2.51 | -0.02 0.00 0.02 | 0.03 0.01 | 2.85 2.85", "Si3 | -3.13 -0.01 0.06 | 0.00 0.01 0.00 | 0.02 0.01 | 2.86 2.86"]}, "curves_in_HSE06": {"columns": "x | Q in u½Å | the cell's energy in eV above its own minimum, of Re_Si(+1) | of Re_Si(0). Brackets mark a point that the curve leaves out, as one charge's electrons are changing their state there or before it, and a dash one that wasn't obtained.", "points": ["-3.47 | -4.76 | 2.611 | (3.374)", "-2.58 | -3.53 | 1.408 | 2.104", "-1.70 | -2.33 | 0.605 | 1.194", "-0.83 | -1.13 | 0.141 | 0.556", "0.00 | 0.00 | 0.000 | 0.171", "0.25 | 0.34 | 0.013 | 0.097", "0.50 | 0.68 | 0.051 | 0.044", "0.75 | 1.03 | 0.114 | 0.011", "1.00 | 1.37 | 0.203 | 0.000", "1.89 | 2.59 | 0.724 | 0.147", "2.79 | 3.83 | 1.571 | 0.610", "3.70 | 5.06 | 2.735 | 1.407", "4.64 | 6.35 | 4.273 | 2.605"]}, "host_crystal": {"primitive_cell_Å": ["3.0779 0.0000 0.0000", "-1.5390 2.6655 0.0000", "0.0000 0.0000 10.0772"], "supercell_matrix": [[0, 4, 0], [2, -1, -1], [-5, -2, 0]], "nearest_image_Å": 12.3, "means_over_directions_in_r²SCAN": {"optical_permittivity": 6.64, "static_permittivity": 10.0, "mean_longitudinal_optical_phonon_meV": 121}, "masses_of_one_band_and_valley_in_HSE06": {"electron": {"density_of_states": 0.35, "harmonic_mean": 0.34}, "hole": {"density_of_states": 1.6, "harmonic_mean": 0.68}}}, "run_times": ["HSE06 relaxation and search for lower electronic states in our DFT code, 3 runs (160 atoms): 26 to 62 s each on one H200.", "HSE06 in our DFT code: both charges' relaxations, the points of both curves, and the searches for lower electronic states (160 atoms): 293 s on one H200.", "HSE06 relaxation of the perfect supercell, and band edges in the primitive cell, in our DFT code (160 atoms): 12 s on one H200.", "HSE06 electron–phonon couplings with the band edges in our DFT code (160 atoms): 128 s on one H200.", "DD-r²SCAN in our DFT code: both charges' relaxations, the points of both curves, and the searches for lower electronic states (160 atoms): 356 s on one H200.", "DD-r²SCAN relaxation of the perfect supercell, and band edges in the primitive cell, in our DFT code (160 atoms): 17 s on one H200.", "HISS in our DFT code: both charges' relaxations, the points of both curves, and the searches for lower electronic states (160 atoms): 344 s on one H200.", "HISS relaxation of the perfect supercell, and band edges in the primitive cell, in our DFT code (160 atoms): 33 s on one H200.", "r²SCAN in our DFT code: both charges' relaxations, the points of both curves, and the searches for lower electronic states (160 atoms): 912 s on 32 vCPUs (AMD EPYC).", "r²SCAN relaxation of the perfect supercell, and band edges in the primitive cell, in our DFT code (160 atoms): 19 s on 32 vCPUs (AMD EPYC)."]}